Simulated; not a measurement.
{"formula": "Ca4PdPt2Ag", "space_group": "R-3m", "property": "plasma frequency and Fermi velocity", "method": {"name": "r²SCAN", "program": "The DFT code and BoltzTraP2 26.3.1", "known_error": "In our tests on 28 metals, its plasma frequencies missed the measured ones by 13% in the median and were mostly too high, most of all in the magnets Fe and FeSn, at 1.7 and 2.6 times the measured."}, "notes": ["BoltzTraP2 interpolated the bands from 396 irreducible k-points. The sums over the Fermi surface are at 300 K, without spin–orbit coupling. The plasma frequency is Drude's, unscreened. All electrons are taken to have one mean free path λ, which isn't calculated. Correlations that make electrons heavier are left out."], "structure": {"cell": {"a": 4.978, "c": 24.38}, "sites": [["Ca", "6c", 0, 0, 0.1222], ["Ca", "6c", 0, 0, 0.3723], ["Pd", "3a", 0, 0, 0], ["Pt", "6c", 0, 0, 0.2483], ["Ag", "3b", 0, 0, 0.5]], "relaxed_in": "r²SCAN", "starting_structure": "a calculated one from the Alexandria database"}, "values": {"plasma_frequency_eV": 4.41, "rms_fermi_velocity_1e5_m_per_s": 8.05, "resistivity_times_mean_free_path_1e-16_ohm_m2": 21.2, "lowest_plasma_frequency_eV": 4.41, "highest_plasma_frequency_eV": 4.42, "resistivity_times_mean_free_path_along_best_axis_1e-16_ohm_m2": 21.0, "resistivity_times_mean_free_path_along_worst_axis_1e-16_ohm_m2": 21.3}, "ground_state": {"method": "r²SCAN", "program": "dft", "energy_above_hull_meV_per_atom": 28, "magnetic_order": "none"}, "notes_on_the_results": {"notes": ["The plasma frequency is 4.41 eV in the ab plane and 4.42 along c, with a root mean square of 4.41. On their own k-mesh, these sums have 0.25 states per eV and atom at the Fermi level.", "The resistivity times λ is 21.3 × 10⁻¹⁶ Ω m² in the ab plane and 21.0 along c, with a harmonic mean of 21.2."]}, "run_times": {"this_property": ["r²SCAN single point with band energies, 2 runs (8 atoms, 256 k-points): 23 s (bands at 58 k-points) and 33 s (bands at 132 k-points) on 4 vCPUs (AMD EPYC).", "r²SCAN single point with band energies, 3 runs (8 atoms, 256 k-points): from 11 s (bands at 396 k-points) to 12 s (bands at 320 k-points) on 16 vCPUs (AMD EPYC), summing to 35 s.", "BoltzTraP2, band interpolation and Boltzmann transport, 3 runs (8 atoms, 4 bands): from 6 s (132 irreducible k-points) to 9 s (396 irreducible k-points) on 4 vCPUs (AMD EPYC), summing to 22 s.", "Together these used 15 vCPU-minutes."]}}